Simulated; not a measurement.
{"formula": "Ir6Ga3Sn2B2", "space_group": "P-62m", "property": "Mössbauer parameters", "of": {"nucleus": "119Sn"}, "method": {"name": "r²SCAN", "program": "dft", "known_error": "In our tests its isomer shifts missed 27 measured ones by 0.12 mm/s on average, and its splittings were typically a quarter off, and too large for tin(II)."}, "notes": ["The parameters are for atoms at rest. Velocities are for the γ ray of 23.87 keV. The splitting has the sign of eQVzz, for the excited level's tabulated quadrupole moment Q of −132 mb (Stone, IAEA, INDC(NDS)-0833, 2021).", "The isomer shift is against CaSnO₃ or SnO₂, from the density at the nucleus by a straight line that is fitted to the measured shifts of 27 sites. How well it ranks similar crystals hasn't been tested.", "Spin–orbit coupling is left out, which can move the gradients at and beside Ir and Sn. In our tests it moved some heavy elements' by next to nothing, and Bi's in Bi₂Se₃ by over half."], "values": {"sites": {"Sn": {"isomer_shift_mm_per_s": 1.55, "quadrupole_splitting_mm_per_s": -0.76, "Vzz_1e21_V_per_m2": 9.12, "asymmetry": 0, "Vzz_axis": "along c"}}}, "structure": {"cell": {"a": 6.394, "c": 5.543}, "sites": [["Ir", "6i", 0.2629, 0, 0.2509], ["Ga", "3f", 0.599, 0, 0], ["Sn", "2d", "1/3", "2/3", 0.5], ["B", "1a", 0, 0, 0], ["B", "1b", 0, 0, 0.5]], "relaxed_in": "r²SCAN", "starting_structure": "a calculated one, made by putting other elements into a structure from the Materials Project or the Crystallography Open Database and relaxing it with the learned potential PET-OMat"}, "ground_state": {"method": "r²SCAN", "program": "dft", "energy_above_hull_meV_per_atom": 0, "magnetic_order": "none"}, "notes_on_the_results": {"notes": ["By Löwdin's projections, Sn's valence shell holds 1.35 s and 2.48 p electrons, of which the p orbital along the axis of Vzz holds 0.76 electrons, and the two across it 0.86 each on average. These counts move charge from anions to cations, so they compare only between sites with like neighbours, and to about 0.03 electron. In our tests an imbalance of under 0.2 electron followed the gradient poorly. In a few test crystals an s electron was worth about +3.6 mm/s of shift, and a p electron −0.4."]}, "run_times": {"this_property": ["r²SCAN single point with electric field gradients (13 atoms, 1,200 k-points): 18 s on 16 vCPUs (AMD EPYC).", "r²SCAN single point with electric field gradients (13 atoms, 576 k-points): 29 s on 4 vCPUs (AMD EPYC).", "r²SCAN single point (13 atoms, 576 k-points): 42 s on 4 vCPUs (AMD EPYC).", "Together these used 9.5 vCPU-minutes."]}}